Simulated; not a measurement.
{"material": "LaAl₀.₇₅Ga₀.₂₅O₃/PbTiO₃ on LaAl₀.₇₅Ga₀.₂₅O₃(001)", "family": "junctions of perovskite oxides", "design": {"substrate": "LaAl0.75Ga0.25O3", "face": "001", "first": "LaAl0.75Ga0.25O3", "second": "PbTiO3"}, "junction": "LaAl₀.₇₅Ga₀.₂₅O₃/PbTiO₃ on LaAl₀.₇₅Ga₀.₂₅O₃(001)", "structure": "perovskite", "substrate": "LaAl₀.₇₅Ga₀.₂₅O₃", "face": "(001)", "method": {"program": "dft", "version": "0.2.0 for most permittivities and relaxations of superlattices", "settings": "PAW at 520 eV. Each layer is relaxed in r²SCAN as a strained bulk crystal. Its band edges are those of a dielectric-dependent hybrid, which is PBE0 with its share of exact exchange set once to the inverse of the layer's electronic permittivity in r²SCAN. r²SCAN adds the shifts from a finer k-mesh and from spin–orbit coupling. The potentials at the atoms of an r²SCAN superlattice line up the two layers, whose middles are held while the interfaces relax, and the barriers are the mean of its two interfaces'."}, "check_against_measurements": {"summary": "The barrier for holes was compared with five measured junctions (Schafranek et al., 2011; Treske et al., 2015; Baniecki et al., 2017; Kim et al., 2019; Hoffmann et al., 2026), which are too few for a verdict. Two of the five are photoemission values that their authors think 0.3 and 0.4 eV too small, and two more junctions were left out since laboratories disagree. Its mean error was 0.58 eV in a value, more than the measured values' mean size of 0.34 eV, and 0.43 eV in a change between two junctions, which beats predicting no change (0.73 eV) only through one of the five. Two barriers calculated as 1.1 eV were measured as 0.16 and 0.30 eV, and one calculated as −0.54 eV as 0.15 eV. HSE06, which hadn't been chosen beforehand, did better on the same five, with 0.37 eV in a value and 0.16 eV in a change. The barrier for electrons did worse than predicting no change, with a mean error of 1.2 eV on six junctions, whose values were derived from valence offsets and gaps, or from tunnelling fits that their authors call underestimates (Kim et al., 2017 and 2019; Cho et al., 2021). Alloys and the gaps are unchecked.", "properties": {"barrier for holes": {"bar": "missed, with too few cases, an error in a change of 0.43 eV, against a bar of 0.35 and 0.73 for predicting no change, and an error in a value of 0.58 eV, against a bar of 0.17", "least_change_taken_as_resolved": "0.75 eV"}}, "failed": {"barrier for electrons": "an error in a change of 0.83 eV, against a bar of 0.13 and 0.27 for predicting no change"}}, "warnings": "An alloy is one small ordered cell, the interfaces are undoped, and the atoms don't vibrate. Whether a layer could be grown, or would relax its strain, separate or take another structure, is untested. Each bulk layer keeps a centre of inversion, so a ferroelectric is calculated unpolarised. The superlattice's free planes can polarise. In five junctions with a titanate, barring their moves in the plane changed the r²SCAN line-up by up to 0.05 eV. Relaxed in the DFT code's r²SCAN, eleven alloys' lattice constants lay from 0.1% below to 0.8% above the interpolated ones, so an alloy's strains can be out by that much. Two B cations in equal amounts are in rock-salt order, whose gap may be far from a random alloy's. The layers share an AO plane at one interface and a BO₂ plane at the other, and the barriers are the mean of the two. Those planes leave no charge even where the cations' valences differ, so any electron gas is left out.", "definitions": "The barrier for electrons is the second layer's conduction edge less the first's, and that for holes is the first's valence edge less the second's. Of the four methods, the last is the result, and the only one that the check against measurements speaks of. The substrate only sets the lattice in the plane. Strain is positive under tension, against a lattice that in an alloy is interpolated linearly between calculated ones.", "barriers_from_the_first_layer_into_the_second_eV": {"r²SCAN": {"electrons": -2.123, "holes": -0.786}, "HSE06": {"electrons": -1.872, "holes": -1.178}, "dielectric-dependent hybrid": {"electrons": -2.21, "holes": -1.536}, "that hybrid with spin–orbit coupling": {"electrons": -2.242, "holes": -1.529}}, "calculated_alignment": "straddling (type I)", "layers": [{"material": "LaAl₀.₇₅Ga₀.₂₅O₃", "is_an_ordered_model_of_an_alloy": true, "strains_along_the_cell_vectors_in_the_plane_percent": [0.0, 0.0], "principal_strains_in_the_plane_percent": [-0.0, -0.0], "strain_along_the_growth_percent": 0.11, "mean_bonds_A": {"Al–O": 1.908, "Ga–O": 1.964}, "mean_B_O_B_angles_degrees": {"in the plane": 166.2, "across the plane": 168.8}, "electronic_permittivity_r2scan": 4.44, "share_of_exact_exchange": 0.225, "orbitals_of_the_edges_r2scan": {"valence": {"O 2p": 0.938, "La 5p": 0.006, "La 5d": 0.046, "La 4f": 0.008}, "conduction": {"O 2s": 0.056, "O 2p": 0.035, "La 5d": 0.82, "La 4f": 0.089}}, "gap_eV": {"r²SCAN": 4.464, "HSE06": 5.406, "dielectric-dependent hybrid": 5.93, "that hybrid with spin–orbit coupling": 5.932}, "structure_before_relaxing_A": {"symbols": ["O", "O", "O", "O", "O", "O", "O", "O", "O", "O", "O", "O", "Al", "Al", "Al", "Ga", "La", "La", "La", "La"], "cell": [[5.399, 0.0, 0.0], [0.0, 5.399, 0.0], [0.0, 0.0, 7.636]], "positions": [[1.214775, 1.484725, -0.190883], [3.914275, 1.214775, 0.190883], [1.484725, 4.184225, -0.190883], [4.184225, 3.914275, 0.190883], [0.269973, 0.0, 1.909], [2.429527, 2.6995, 1.909], [1.214775, 1.484725, 4.008883], [3.914275, 1.214775, 3.627117], [1.484725, 4.184225, 4.008883], [4.184225, 3.914275, 3.627117], [-0.269973, 0.0, 5.727], [2.969473, 2.6995, 5.727], [0.0, 0.0, 0.0], [2.6995, 2.6995, 0.0], [0.0, 0.0, 3.818], [2.6995, 2.6995, 3.818], [2.6995, 0.0, 1.909], [0.0, 2.6995, 1.909], [2.6995, 0.0, 5.727], [0.0, 2.6995, 5.727]]}, "structure_after_relaxing_A": {"symbols": ["O", "O", "O", "O", "O", "O", "O", "O", "O", "O", "O", "O", "Al", "Al", "Al", "Ga", "La", "La", "La", "La"], "cell": [[5.399, 0.0, 0.0], [0.0, 5.399, 0.0], [0.000657, 0.04165, 7.644058]], "positions": [[1.443417, 1.294702, 7.51202], [4.145384, 1.443006, 0.125019], [1.254273, 3.997644, 7.519039], [3.95624, 4.145948, 0.132038], [0.185484, 0.018892, 1.902818], [2.509808, 2.706038, 1.869026], [1.154141, 1.515619, 3.95579], [3.90619, 1.174043, 3.690808], [1.493467, 4.266607, 3.953249], [4.245517, 3.92503, 3.688268], [5.214173, 0.022758, 5.74124], [2.889849, 2.734612, 5.775032], [0.0, 0.0, -0.0], [2.6995, 2.6995, 0.0], [0.000329, 0.020825, 3.822029], [2.699829, 2.720325, 3.822029], [2.694384, -0.001402, 1.893288], [0.001034, 2.696172, 1.892904], [2.705274, 0.043052, 5.750769], [-0.000377, 2.744477, 5.751153]]}}, {"material": "PbTiO₃", "is_an_ordered_model_of_an_alloy": false, "strains_along_the_cell_vectors_in_the_plane_percent": [-2.97, -2.97], "principal_strains_in_the_plane_percent": [-2.97, -2.97], "strain_along_the_growth_percent": 3.07, "mean_bonds_A": {"Ti–O": 1.959}, "mean_B_O_B_angles_degrees": {"in the plane": 165.3, "across the plane": 179.7}, "electronic_permittivity_r2scan": 7.63, "share_of_exact_exchange": 0.131, "orbitals_of_the_edges_r2scan": {"valence": {"O 2p": 0.708, "Pb 6s": 0.288}, "conduction": {"Ti 3d": 1.0}}, "gap_eV": {"r²SCAN": 1.555, "HSE06": 2.356, "dielectric-dependent hybrid": 2.184, "that hybrid with spin–orbit coupling": 2.16}, "structure_before_relaxing_A": {"symbols": ["O", "O", "O", "O", "O", "O", "O", "O", "O", "O", "O", "O", "Ti", "Ti", "Ti", "Ti", "Pb", "Pb", "Pb", "Pb"], "cell": [[5.399, 0.0, 0.0], [0.0, 5.399, 0.0], [0.0, 0.0, 8.012422]], "positions": [[1.214775, 1.484725, -0.200303], [3.914275, 1.214775, 0.200303], [1.484725, 4.184225, -0.200303], [4.184225, 3.914275, 0.200303], [0.269961, 0.0, 2.003106], [2.429539, 2.6995, 2.003106], [1.484725, 1.214775, 4.206514], [4.184225, 1.484725, 3.805909], [1.214775, 3.914275, 4.206514], [3.914275, 4.184225, 3.805909], [-0.269961, 0.0, 6.009317], [2.969461, 2.6995, 6.009317], [0.0, 0.0, 0.0], [2.6995, 2.6995, 0.0], [0.0, 0.0, 4.006211], [2.6995, 2.6995, 4.006211], [2.6995, 0.0, 2.003106], [0.0, 2.6995, 2.003106], [2.6995, 0.0, 6.009317], [0.0, 2.6995, 6.009317]]}, "structure_after_relaxing_A": {"symbols": ["O", "O", "O", "O", "O", "O", "O", "O", "O", "O", "O", "O", "Ti", "Ti", "Ti", "Ti", "Pb", "Pb", "Pb", "Pb"], "cell": [[5.399, 0.0, 0.0], [0.0, 5.399, 0.0], [0.0, -0.001225, 8.110495]], "positions": [[1.175511, 1.522788, 8.10798], [3.875011, 1.175487, 0.002515], [1.523989, 4.222288, 8.10798], [4.223489, 3.874987, 0.002515], [0.004445, -0.000306, 2.027624], [2.695055, 2.699194, 2.027624], [1.523989, 1.174875, 4.057762], [4.223489, 1.5234, 4.052733], [1.175511, 3.874375, 4.057762], [3.875011, 4.2229, 4.052733], [5.394555, -0.000919, 6.082871], [2.703945, 2.698581, 6.082871], [0.0, 0.0, -0.0], [2.6995, 2.6995, 0.0], [0.0, -0.000613, 4.055247], [2.6995, 2.698887, 4.055247], [2.698634, -0.000306, 2.027624], [0.000866, 2.699194, 2.027624], [2.700366, -0.000919, 6.082871], [-0.000866, 2.698581, 6.082871]]}}], "superlattice": {"thicknesses_A": {"LaAl₀.₇₅Ga₀.₂₅O₃": 21.0, "PbTiO₃": 26.4}, "atoms_held": [1, 3, 6, 8, 11, 14, 17, 20, 23, 26, 29, 31, 34, 36, 39, 42, 45, 48, 51, 53, 56, 59, 63, 66, 70, 73, 76, 79, 82, 85, 89, 92, 95, 98, 102, 105, 108, 111, 115, 118], "structure_before_relaxing_A": {"symbols": ["O", "O", "O", "O", "O", "O", "O", "O", "O", "O", "O", "O", "O", "O", "O", "O", "O", "O", "O", "O", "O", "O", "O", "O", "O", "O", "O", "O", "O", "O", "O", "O", "O", "Al", "Al", "Al", "Al", "Al", "Al", "Al", "Al", "Ga", "Ga", "Ga", "La", "La", "La", "La", "La", "La", "La", "La", "La", "La", "La", "O", "O", "O", "O", "O", "O", "O", "O", "O", "O", "O", "O", "O", "O", "O", "O", "O", "O", "O", "O", "O", "O", "O", "O", "O", "O", "O", "O", "O", "O", "O", "O", "O", "O", "O", "O", "O", "O", "O", "Ti", "Ti", "Ti", "Ti", "Ti", "Ti", "Ti", "Ti", "Ti", "Ti", "Ti", "Ti", "Ti", "Pb", "Pb", "Pb", "Pb", "Pb", "Pb", "Pb", "Pb", "Pb", "Pb", "Pb", "Pb", "Pb"], "cell": [[5.399, 0.0, 0.0], [0.0, 5.399, 0.0], [0.001807, 0.110556, 47.380268]], "positions": [[1.444567, 1.363608, 47.24823], [1.443417, 1.294702, 7.51202], [1.444074, 1.336352, 15.156078], [4.146041, 1.484656, 7.769077], [4.146698, 1.526306, 15.413135], [1.255423, 4.06655, 47.255249], [1.254273, 3.997644, 7.519039], [1.25493, 4.039294, 15.163097], [3.956897, 4.187598, 7.776096], [3.957554, 4.229248, 15.420154], [0.185484, 0.018892, 1.902818], [0.186141, 0.060542, 9.546876], [0.186798, 0.102192, 17.190934], [2.509808, 2.706038, 1.869026], [2.510465, 2.747688, 9.513084], [2.511122, 2.789338, 17.157142], [1.154141, 1.515619, 3.95579], [1.154798, 1.557269, 11.599848], [1.155455, 1.598919, 19.243906], [3.90619, 1.174043, 3.690808], [3.906847, 1.215693, 11.334866], [3.907504, 1.257343, 18.978924], [1.493467, 4.266607, 3.953249], [1.494124, 4.308257, 11.597307], [1.494781, 4.349907, 19.241365], [4.245517, 3.92503, 3.688268], [4.246174, 3.96668, 11.332326], [4.246831, 4.00833, 18.976384], [5.214173, 0.022758, 5.74124], [5.21483, 0.064408, 13.385298], [2.889849, 2.734612, 5.775032], [2.890506, 2.776262, 13.41909], [2.891163, 2.817912, 21.063148], [-0.0, 0.0, 0.0], [0.000657, 0.04165, 7.644058], [0.001314, 0.0833, 15.288116], [2.700157, 2.74115, 7.644058], [2.700814, 2.7828, 15.288116], [0.000329, 0.020825, 3.822029], [0.000986, 0.062475, 11.466087], [0.001643, 0.104125, 19.110145], [2.699829, 2.720325, 3.822029], [2.700486, 2.761975, 11.466087], [2.701143, 2.803625, 19.110145], [2.694384, 5.397598, 1.893288], [2.695041, 0.040248, 9.537346], [2.695698, 0.081898, 17.181404], [0.001034, 2.696172, 1.892904], [0.001691, 2.737822, 9.536962], [0.002348, 2.779472, 17.18102], [2.705274, 0.043052, 5.750769], [2.705931, 0.084702, 13.394827], [5.398623, 2.744477, 5.751153], [5.39928, 2.786127, 13.395211], [0.000937, 2.827777, 21.039269], [1.177318, 1.638244, 23.046268], [1.177318, 1.637019, 31.156763], [1.177318, 1.635794, 39.267258], [3.876818, 1.289718, 23.051298], [3.876818, 1.288493, 31.161793], [3.876818, 1.287268, 39.272288], [3.875011, 1.175487, 0.002515], [1.525796, 4.337744, 23.046268], [1.525796, 4.336519, 31.156763], [1.525796, 4.335294, 39.267258], [4.225296, 3.989218, 23.051298], [4.225296, 3.987993, 31.161793], [4.225296, 3.986768, 39.272288], [4.223489, 3.874987, 0.002515], [0.006252, 0.113925, 25.076407], [0.006252, 0.1127, 33.186902], [0.006252, 0.111475, 41.297397], [2.696862, 2.813425, 25.076407], [2.696862, 2.8122, 33.186902], [2.696862, 2.810975, 41.297397], [1.525796, 1.289106, 27.106545], [1.525796, 1.287881, 35.21704], [1.525796, 1.286656, 43.327535], [4.225296, 1.637631, 27.101516], [4.225296, 1.636406, 35.212011], [4.225296, 1.635181, 43.322506], [1.177318, 3.988606, 27.106545], [1.177318, 3.987381, 35.21704], [1.177318, 3.986156, 43.327535], [3.876818, 4.337131, 27.101516], [3.876818, 4.335906, 35.212011], [3.876818, 4.334681, 43.322506], [5.396362, 0.114537, 21.021159], [5.396362, 0.113312, 29.131654], [5.396362, 0.112087, 37.242149], [5.396362, 0.110862, 45.352644], [2.705752, 2.812812, 29.131654], [2.705752, 2.811587, 37.242149], [2.705752, 2.810362, 45.352644], [0.001807, 0.114231, 23.048783], [0.001807, 0.113006, 31.159278], [0.001807, 0.111781, 39.269773], [2.701307, 2.813731, 23.048783], [2.701307, 2.812506, 31.159278], [2.701307, 2.811281, 39.269773], [2.6995, 2.6995, 0.0], [0.001807, 0.113618, 27.10403], [0.001807, 0.112393, 35.214525], [0.001807, 0.111168, 43.32502], [2.701307, 2.813118, 27.10403], [2.701307, 2.811893, 35.214525], [2.701307, 2.810668, 43.32502], [2.700441, 0.113925, 25.076407], [2.700441, 0.1127, 33.186902], [2.700441, 0.111475, 41.297397], [0.002673, 2.813425, 25.076407], [0.002673, 2.8122, 33.186902], [0.002673, 2.810975, 41.297397], [2.702173, 0.114537, 21.021159], [2.702173, 0.113312, 29.131654], [2.702173, 0.112087, 37.242149], [2.702173, 0.110862, 45.352644], [5.399941, 2.812812, 29.131654], [5.399941, 2.811587, 37.242149], [5.399941, 2.810362, 45.352644]]}, "structure_after_relaxing_A": {"symbols": ["O", "O", "O", "O", "O", "O", "O", "O", "O", "O", "O", "O", "O", "O", "O", "O", "O", "O", "O", "O", "O", "O", "O", "O", "O", "O", "O", "O", "O", "O", "O", "O", "O", "Al", "Al", "Al", "Al", "Al", "Al", "Al", "Al", "Ga", "Ga", "Ga", "La", "La", "La", "La", "La", "La", "La", "La", "La", "La", "La", "O", "O", "O", "O", "O", "O", "O", "O", "O", "O", "O", "O", "O", "O", "O", "O", "O", "O", "O", "O", "O", "O", "O", "O", "O", "O", "O", "O", "O", "O", "O", "O", "O", "O", "O", "O", "O", "O", "O", "Ti", "Ti", "Ti", "Ti", "Ti", "Ti", "Ti", "Ti", "Ti", "Ti", "Ti", "Ti", "Ti", "Pb", "Pb", "Pb", "Pb", "Pb", "Pb", "Pb", "Pb", "Pb", "Pb", "Pb", "Pb", "Pb"], "cell": [[5.399, 0.0, 0.0], [0.0, 5.399, 0.0], [0.001807, 0.110556, 47.380268]], "positions": [[1.410465, 1.358857, 47.338029], [1.443417, 1.294702, 7.51202], [1.444627, 1.33758, 15.155976], [4.146041, 1.484656, 7.769077], [4.148248, 1.531894, 15.40546], [1.258618, 4.097664, 47.343376], [1.254273, 3.997644, 7.519039], [1.253498, 4.041336, 15.161596], [3.956897, 4.187598, 7.776096], [3.949812, 4.239572, 15.418436], [0.147136, 0.017346, 1.912383], [0.186141, 0.060542, 9.546876], [0.174976, 0.100193, 17.175422], [2.555296, 2.707023, 1.891042], [2.510465, 2.747688, 9.513084], [2.524392, 2.782287, 17.146118], [1.140829, 1.526219, 3.941586], [1.154798, 1.557269, 11.599848], [1.208934, 1.540984, 19.194556], [3.88557, 1.153465, 3.710441], [3.906847, 1.215693, 11.334866], [4.013493, 1.369733, 18.975549], [1.506387, 4.275796, 3.941082], [1.494124, 4.308257, 11.597307], [1.37504, 4.23512, 19.186964], [4.261974, 3.902331, 3.709454], [4.246174, 3.96668, 11.332326], [4.164889, 4.087273, 18.974318], [5.223324, 0.022724, 5.742798], [5.21483, 0.064408, 13.385298], [2.881467, 2.73385, 5.781219], [2.890506, 2.776262, 13.41909], [2.835053, 2.822733, 21.103589], [0.00326, -0.002051, -0.025256], [0.000657, 0.04165, 7.644058], [-0.00115, 0.088318, 15.282812], [2.700157, 2.74115, 7.644058], [2.701807, 2.786418, 15.285019], [-0.005408, 0.016577, 3.824148], [0.000986, 0.062475, 11.466087], [0.002882, 0.10835, 19.078915], [2.704003, 2.717153, 3.842108], [2.700486, 2.761975, 11.466087], [2.69225, 2.803583, 19.099573], [2.689346, 5.392803, 1.887275], [2.695041, 0.040248, 9.537346], [2.697554, 0.099183, 17.191357], [0.001552, 2.688827, 1.887273], [0.001691, 2.737822, 9.536962], [0.003539, 2.797568, 17.175624], [2.704946, 0.039945, 5.754747], [2.705931, 0.084702, 13.394827], [5.399636, 2.741768, 5.754979], [5.39928, 2.786127, 13.395211], [-0.006827, 2.836721, 20.961855], [1.127088, 1.686102, 22.936948], [1.177318, 1.637019, 31.156763], [1.176086, 1.644773, 39.263578], [3.867725, 1.274559, 23.108444], [3.876818, 1.288493, 31.161793], [3.868872, 1.288546, 39.281049], [4.131865, 1.386862, 0.113185], [1.525798, 4.336592, 22.997953], [1.525796, 4.336519, 31.156763], [1.534145, 4.335646, 39.263725], [4.279827, 3.936441, 23.068384], [4.225296, 3.987993, 31.161793], [4.223211, 3.979484, 39.281107], [4.008237, 4.122477, 0.11754], [0.055486, 0.11744, 25.089018], [0.006252, 0.1127, 33.186902], [0.026406, 0.106576, 41.275857], [2.655087, 2.807125, 25.079099], [2.696862, 2.8122, 33.186902], [2.671321, 2.804927, 41.316065], [1.529259, 1.284122, 27.122797], [1.525796, 1.287881, 35.21704], [1.527784, 1.270454, 43.366751], [4.220444, 1.628052, 27.096096], [4.225296, 1.636406, 35.212011], [4.225034, 1.627581, 43.309082], [1.181719, 3.985053, 27.127474], [1.177318, 3.987381, 35.21704], [1.166614, 3.970567, 43.365427], [3.881226, 4.327341, 27.085002], [3.876818, 4.335906, 35.212011], [3.871536, 4.328845, 43.306945], [5.301278, 0.090194, 21.071093], [5.38966, 0.111185, 29.138115], [5.396362, 0.112087, 37.242149], [5.33863, 0.094881, 45.361001], [2.714219, 2.811632, 29.134113], [2.705752, 2.811587, 37.242149], [2.763461, 2.796542, 45.343711], [-0.015727, 0.116855, 23.021597], [0.001807, 0.113006, 31.159278], [0.002458, 0.110461, 39.317683], [2.706499, 2.815827, 23.062837], [2.701307, 2.812506, 31.159278], [2.698789, 2.809855, 39.226166], [2.686327, 2.697782, -0.108014], [0.004073, 0.110522, 27.093407], [0.001807, 0.112393, 35.214525], [-0.00685, 0.114098, 43.4237], [2.698311, 2.808999, 27.118154], [2.701307, 2.811893, 35.214525], [2.703801, 2.814399, 43.26142], [2.689044, 0.106276, 25.099648], [2.700441, 0.1127, 33.186902], [2.69457, 0.115333, 41.295302], [0.007322, 2.805257, 25.085368], [0.002673, 2.8122, 33.186902], [0.003983, 2.815289, 41.295355], [2.677241, 0.118323, 20.953035], [2.705292, 0.109584, 29.137895], [2.702173, 0.112087, 37.242149], [2.68955, 0.127305, 45.357755], [5.398812, 2.809536, 29.137604], [5.399941, 2.811587, 37.242149], [5.402782, 2.824793, 45.356218]]}}, "run_times": ["r²SCAN relaxation of a strained layer in the DFT code, 4 runs (20 atoms): 39 to 79 s each on 16 vCPUs (AMD EPYC, Intel Xeon).", "r²SCAN bands and permittivity of a strained layer in the DFT code, 2 runs (20 atoms): 88 to 141 s each on 16 vCPUs (AMD EPYC, Intel Xeon).", "r²SCAN, HSE06, dielectric-dependent hybrid and spin–orbit levels of a strained layer in the DFT code, 2 runs (20 atoms): 95 to 169 s each on 16 vCPUs (AMD EPYC, Intel Xeon).", "r²SCAN relaxation of the superlattice (120 atoms): 294 s on 16 vCPUs (Intel Xeon)."]}